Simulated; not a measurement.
{"formula": "Cu2AsS4", "space_group": "I-42m", "property": "band gap", "method": {"name": "HSE06, without phonons or spin–orbit coupling", "program": "dft", "known_error": "In our tests HSE06 left no gap in two magnets that are measured to have one of about 1 eV or more."}, "notes": ["The calculation keeps the crystal's symmetry, so it could miss a gap that needs orbitals or charges to order, or atoms to pair."], "caution": "Some of these results are doubtful; see the notes after them.", "structure": {"cell": {"a": 5.344, "c": 9.795}, "sites": [["Cu", "4d", 0, 0.5, 0.25], ["As", "2a", 0, 0, 0], ["S", "8i", 0.245, 0.245, 0.1229]], "relaxed_in": "r²SCAN", "starting_structure": "a calculated one from the Alexandria database"}, "values": {"band_gap_eV": 0.0, "sizes_of_the_largest_moments_within_atomic_spheres_μB": {"Cu": 0.19, "S": 0.11}}, "ground_state": {"method": "r²SCAN", "program": "dft", "energy_above_hull_meV_per_atom": 73, "band_gap_eV": 0.0, "magnetic_order": "ferromagnetic", "kind_of_order_is_decided_in_this_method": false}, "notes_on_the_results": {"notes": ["It isn't counted as a half-metal in HSE06: the majority spin has a gap of 2.05 eV, but the Fermi level lies at or beyond its lower edge.", "HSE06's run for the gap ends with other moments than the ground state's: the net moment per formula unit goes from 0.64 to 1.00 μB.", "The remaining notes are on the crystal's structure and ground state.", "The magnetic order is undecided, since the lowest states are too close to rank with confidence. DFT often gives a metal weak moments that the real one lacks, so this one's may not be real."]}, "run_times": {"this_property": ["HSE06 single point with band energies (7 atoms, 5×5×5 k-mesh, bands at 6 k-points, spin-polarised): 4.2 min on 16 vCPUs (AMD EPYC).", "PBEsol+U single point (7 atoms, 16 k-points, spin-polarised): 3 s on 4 vCPUs (Intel Xeon 6975P-C).", "HSE06 single point (7 atoms, 5×5×5 k-mesh, spin-polarised): 1.7 min on 16 vCPUs (AMD EPYC).", "Together these used 95 vCPU-minutes."]}}